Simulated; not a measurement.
{"material": "amorphous Co₅₉B₃₀Fe₁₁", "nominal_atomic_percent": {"B": 30.0, "Co": 59.0, "Fe": 11.0}, "how_its_cells_were_made": "The learned potential PET-OMat-S 1.0 cooled 4 melts of about 100 atoms (starting temperature 2500 to 2700 K) at 69 to 75 K/ps, with its pressure corrected to DFT's, to 45% of their starting temperature, and then to 300 K in a few ps. VASP, in r²SCAN at one k-point, with collinear spin from a ferromagnetic start, then relaxed each glass's atoms and volume at 0 K. So fast a quench leaves more disorder than a real glass has, and the composition may really crystallise or unmix.", "cell": "Number 1 of 4. One cell's values scatter about the glass's.", "atoms_in_the_cell": {"B": 30, "Co": 58, "Fe": 11}, "structure": {"method": "A learned potential's quench, relaxed in r²SCAN by VASP.", "cubic_cell_side_angstrom": 9.702, "positions_angstrom": {"B": [[6.22, 9.41, 5.05], [6.06, 6.74, 8.65], [5.22, 6.16, 4.99], [2.52, 0.48, 3.21], [7.53, 2.38, 5.86], [9.08, 4.24, 2.54], [9.7, 0.08, 8.42], [4.41, 7.44, 8.02], [2.58, 0.57, 6.52], [6.83, 8.61, 1.25], [2.46, 8.52, 7.12], [8.78, 3.78, 0.49], [5.37, 4.82, 1.02], [7.24, 6.47, 7.43], [0.76, 4.57, 6.69], [6.79, 0.84, 8.67], [3.55, 5.59, 5.61], [9.62, 7.96, 5.84], [0.46, 6.62, 9.0], [1.48, 3.55, 5.44], [4.12, 2.4, 4.53], [8.79, 9.13, 3.51], [6.58, 2.07, 2.67], [3.39, 6.83, 1.74], [6.61, 7.52, 2.76], [3.6, 8.79, 3.55], [8.99, 6.47, 5.08], [2.84, 4.83, 9.24], [6.32, 4.91, 4.05], [9.46, 9.61, 1.92]], "Co": [[8.11, 0.52, 5.17], [0.59, 0.24, 6.33], [0.54, 0.63, 3.64], [1.52, 6.28, 5.64], [2.05, 8.79, 4.92], [0.08, 2.15, 9.35], [2.8, 4.28, 6.97], [1.97, 0.49, 8.54], [4.99, 4.05, 5.46], [0.75, 2.99, 3.37], [8.25, 0.13, 0.12], [2.07, 8.41, 2.23], [4.16, 9.39, 7.58], [4.21, 0.21, 5.25], [9.09, 5.72, 0.95], [2.5, 6.43, 7.97], [1.1, 3.77, 1.21], [4.78, 8.3, 1.76], [4.7, 4.0, 8.9], [3.58, 0.63, 0.8], [1.08, 5.57, 2.9], [1.32, 1.13, 1.36], [6.18, 0.66, 6.82], [3.75, 7.48, 6.03], [4.9, 1.57, 8.81], [0.74, 8.06, 7.71], [9.19, 6.15, 7.13], [8.59, 3.73, 7.16], [7.69, 3.37, 3.94], [6.6, 6.57, 0.93], [0.35, 7.61, 3.83], [8.48, 7.9, 1.94], [5.18, 3.52, 3.17], [2.27, 1.75, 4.91], [2.94, 2.43, 2.49], [8.15, 8.77, 7.14], [6.03, 7.81, 6.57], [9.53, 4.64, 4.9], [6.93, 9.64, 3.09], [8.39, 1.42, 7.54], [0.59, 8.51, 0.34], [1.81, 6.23, 0.69], [3.12, 6.71, 3.76], [4.95, 2.74, 1.12], [7.69, 7.89, 4.68], [8.6, 2.0, 1.9], [5.28, 7.99, 4.15], [4.34, 6.3, 0.02], [2.68, 2.74, 9.41], [8.0, 5.86, 3.27], [5.25, 5.94, 2.79], [3.4, 4.68, 1.67], [7.13, 4.17, 1.68], [6.04, 1.78, 4.7], [7.22, 5.47, 5.72], [7.38, 5.0, 8.85], [7.25, 2.6, 9.48], [6.18, 0.82, 1.04]], "Fe": [[9.53, 2.3, 5.38], [5.09, 5.56, 7.21], [5.74, 8.76, 9.18], [4.66, 0.86, 2.96], [8.19, 7.45, 9.12], [2.94, 8.25, 9.54], [2.87, 4.21, 4.14], [3.97, 2.17, 6.78], [1.3, 2.41, 7.3], [6.26, 3.13, 7.31], [0.72, 4.55, 8.73]]}}, "density": {"method": "The volume that VASP's r²SCAN gave after the learned potential's quench.", "known_error": "Against 31 measured amorphous metals it was 3% high on average, and its root-mean-square error in a change was 9%.", "g_per_cm3": 7.92}}